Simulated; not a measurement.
{"formula": "WRh2Ir", "space_group": "Cmcm", "property": "Mössbauer parameters", "of": {"nucleus": "193Ir"}, "method": {"name": "r²SCAN", "program": "dft", "known_error": "These runs use's own PAW data, which differ from the ground state's."}, "notes": ["Spin–orbit coupling is left out, which can move the gradients at and beside W and Ir. In our tests it moved some heavy elements' by next to nothing, and Bi's in Bi₂Se₃ by over half."], "values": {"sites": {"Ir": {"isomer_shift_mm_per_s": 0.84, "quadrupole_splitting_mm_per_s": -0.9, "Vzz_1e21_V_per_m2": -5.75, "asymmetry": 0.33, "Vzz_axis": "along c"}}}, "structure": {"cell": {"a": 5.467, "b": 9.51, "c": 4.362}, "sites": [["W", "4c", 0, 0.1685, 0.25], ["Rh", "8g", 0.2493, 0.9182, 0.25], ["Ir", "4c", 0, 0.6669, 0.25]], "relaxed_in": "r²SCAN", "starting_structure": "a calculated one from the Open Quantum Materials Database"}, "ground_state": {"method": "r²SCAN", "program": "dft", "energy_above_hull_meV_per_atom": 3, "magnetic_order": "none"}, "notes_on_the_results": {"notes": ["The parameters are for atoms at rest. Velocities are for the γ ray of 73 keV. The splitting has the sign of eQVzz, for the ground level's tabulated quadrupole moment Q of +751 mb (Stone, IAEA, INDC(NDS)-0833, 2021).", "By Löwdin's projections in the DFT code, Ir's d orbitals hold 7.87 electrons, and dxy + dx²−y² − (dxz + dyz)/2 − dz² is +0.03, with z along the axis of Vzz. These counts move charge from anions to cations, so they compare only between sites with like neighbours, and to about 0.03 electron. A positive imbalance makes Vzz more positive, but uneven p orbitals, which aren't counted, often outweigh it.", "The isomer shift is against Ir metal, from the density at the nucleus by a straight line that is fitted to the measured shifts of 7 sites. So few sites make the known error itself unsure, and five of them are complex ions, which we calculated in salts of our own choice."]}, "run_times": {"this_property": ["r²SCAN single point with electric field gradients (8 atoms, 3,510 k-points): 78 s on 4 vCPUs (Intel Xeon).", "r²SCAN single point with electric field gradients on a coarser k-mesh as a check (8 atoms, 1,728 k-points): 89 s on 4 vCPUs (Intel Xeon).", "r²SCAN single point (8 atoms, 864 k-points): 36 s on 4 vCPUs (Intel Xeon).", "Together these used 14 vCPU-minutes."]}}